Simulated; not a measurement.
{"title": "The residual resistivity of NiAl (CsCl type) with Zr on sites of Al, 11.8 for each 100 of all its sites, which is 24% of its Al sites", "composition, at.%": {"Ni": 50.0, "Al": 38.2, "Zr": 11.8}, "the perfect crystal": "NiAl (CsCl type), Pm-3m (221)", "series": ["The residual resistivity of NiAl (CsCl type) with Zr on sites of Al", "The residual resistivity of NiAl (CsCl type) with defects, about 12 for each 100 of all the crystal's sites", "The residual resistivity of aluminides with Zr on sites of Al, about 12 for each 100 of all the crystal's sites"], "method": "The Kubo–Greenwood formula, summed by our own script on the levels and velocities of plane-wave PAW DFT in VASP 6.6.1, in r²SCAN, PBEsol and LDA, all on structures that PBEsol relaxed at 400 eV on 2×2×2 k-points. Each method has one self-consistent run on each cell, on 8 other inequivalent k-points, at 400 eV, with a Gaussian smearing of 0.1 eV and the PBE PAW datasets Al, Ni and Zr_sv. These cells have no spin, since PBEsol, begun with parallel moments, had kept none over 0.15 μB by the end of its relaxation, though its iterations can lose weak ones. A periodic cell conducts perfectly by itself, so each one's conductivity, as a mean over directions, was summed with an added scattering rate η of 0.1 to 0.5 eV (a Lorentzian's half width), and fitted to 1/(ρ + aη) + cη. The result is the cells' mean ρ, and the extrapolation is our own. The atoms are at rest, so it leaves out phonons, as well as grain boundaries, surfaces, spin–orbit coupling and localisation beyond the cell.", "structures found by": "Three supercells of different shapes each had 106 Ni and 106 Al sites. In each, 25 random Al atoms were replaced by Zr. Each cell was shaken and relaxed on the learned potential PET-MAD, and PBEsol then relaxed its atoms and its cell. The disorder is frozen in, and wasn't annealed. We didn't calculate whether the crystal would hold so much, or would hold it in this form, so a real film may instead have other defects, clusters or a second phase.", "our tests": "We compared about 680 of our results with about 3 defects for each 100 sites, in PBEsol, with the dilute limit by another method and program, which they needn't match exactly. In hosts with ample carriers, about 530 defects with no spin gave a median of 0.99 times that limit, with four fifths between 0.78 and 1.22 times, and all between 0.3 and 2.5. Another 70 weak scatterers, whose limit is under 5 µΩ·cm, gave 0.8 to 2.3 times, and 34 that were run with spin 0.2 to 1.9. In semimetals and other hosts with few carriers, 46 gave 0.1 to 3.3 times. That leaves out the cases that we call unresolved and ten whose guests lay in another place, and no larger amount was compared. The functionals share these errors, so their spread is no bound on them.", "lab check": "This method narrowly passed its lab check on crystals. r²SCAN (or PBEsol, for three with moments) was off by a factor of 1.32 on average, where our limit for passing is 1.35, against the measured residual resistivities of 21 crystals with 2 to 26% of vacancies or solutes. It gave 0.6 to 1.3 times the measured value, but 3.5 times for one nitride whose perfect crystal is unstable. It put in the right order all ten pairs that differ only in amount, and whose measured values differ by over 20%. None had interstitials or exchanged atoms, and none was of NiAl, TiN, Ru, Mo, Rh or Ir.", "results": {"r²SCAN": {"the residual resistivity, in µΩ·cm": 91.7, "the same from each cell alone, µΩ·cm": [90.8, 90.6, 93.9], "the same from η of 0.2 to 0.6 eV, µΩ·cm": 94.2, "the same for the perfect crystal, which should give zero, µΩ·cm": 0.3, "states at the Fermi level, per eV and atom": 0.49, "the perfect crystal's states there": 0.38}, "PBEsol": {"the residual resistivity, in µΩ·cm": 91.4, "the same from each cell alone, µΩ·cm": [90.4, 90.1, 93.7], "the same from η of 0.2 to 0.6 eV, µΩ·cm": 93.6, "the same for the perfect crystal, which should give zero, µΩ·cm": 0.3, "states at the Fermi level, per eV and atom": 0.52, "the perfect crystal's states there": 0.39}, "LDA": {"the residual resistivity, in µΩ·cm": 91.5, "the same from each cell alone, µΩ·cm": [90.5, 90.2, 93.9], "the same from η of 0.2 to 0.6 eV, µΩ·cm": 93.6, "the same for the perfect crystal, which should give zero, µΩ·cm": 0.3, "states at the Fermi level, per eV and atom": 0.52, "the perfect crystal's states there": 0.39}}, "the methods' range, as % of their mean": 0, "the resistivity over the number of defects for each 100 of all the sites, µΩ·cm": {"r²SCAN": 7.8, "PBEsol": 7.8, "LDA": 7.8}, "each element's rough share of the states at the Fermi level within the atoms' spheres, in r²SCAN, %": {"Ni": 79, "Al": 5, "Zr": 16}, "the relaxed cells, in PBEsol": {"density, g/cm³": 6.52, "the perfect crystal's density, g/cm³": 6.1, "swelling over the perfect crystal with as many sites, % by volume (unsure by 0.5 points or more)": 10.0, "the largest principal strain of any cell against the perfect crystal, at equal volumes, % (unsure by up to 2 points)": 1.7, "rms move of the atoms from their sites, Å": 0.21, "shortest and typical distance from an atom of the first element to the nearest of the second, Å": {"Zr–Zr": [2.9, 3.06], "Zr–Al": [2.76, 2.91], "Zr–Ni": [2.38, 2.57], "Al–Al": [2.71, 2.82], "Al–Ni": [2.25, 2.45], "Ni–Ni": [2.43, 2.76]}}, "the first cell": {"vectors, Å": [[0.088, -11.787, 5.829], [3.102, -6.018, -11.862], [14.679, 2.81, 2.858]], "atoms, Å": [["Al", 4.72, -10.6, -7.67], ["Al", 4.75, -16.33, -4.62], ["Al", 4.69, -13.35, -4.56], ["Al", 4.49, -10.36, -1.54], ["Al", 4.38, -10.27, 1.27], ["Al", 4.47, -10.28, 4.32], ["Al", 4.48, -7.25, -4.3], ["Al", 4.5, -7.5, -1.47], ["Al", 4.49, -7.48, 1.33], ["Al", 4.55, -7.45, 4.3], ["Al", 4.65, -4.63, -7.67], ["Al", 4.51, -4.57, 1.33], ["Al", 7.65, -10.66, -7.75], ["Al", 4.31, -13.09, 1.38], ["Al", 4.48, -1.61, 1.38], ["Al", 7.57, -16.26, -4.58], ["Al", 7.51, -13.36, -4.57], ["Al", 7.54, -13.33, -1.66], ["Al", 7.47, -10.47, -4.49], ["Al", 7.45, -10.39, -1.58], ["Al", 7.53, -10.38, 1.32], ["Al", 7.62, -7.58, -7.68], ["Al", 7.52, -7.52, -1.46], ["Al", 7.51, -7.52, 1.39], ["Al", 7.43, -7.54, 4.24], ["Al", 7.59, -4.63, -7.68], ["Al", 7.61, -4.69, -1.36], ["Al", 7.51, -4.63, 1.42], ["Al", 7.62, -1.65, -1.52], ["Al", 10.44, -7.55, -7.58], ["Al", 10.6, -16.28, -4.59], ["Al", 10.44, -13.46, -1.67], ["Al", 10.25, -10.29, -4.54], ["Al", 10.45, -10.47, 1.31], ["Al", 10.47, -10.44, 4.21], ["Al", 10.31, -7.44, -4.56], ["Al", 10.41, -7.5, -1.51], ["Al", 10.44, -7.59, 1.34], ["Al", 10.49, -7.68, 4.11], ["Al", 13.54, -13.56, -4.59], ["Al", 10.42, -4.56, -7.58], ["Al", 10.39, -4.63, -4.54], ["Al", 10.4, -4.64, -1.49], ["Al", 10.38, -4.61, 1.42], ["Al", 10.48, -4.52, 4.39], ["Al", 10.43, -1.61, -1.51], ["Al", 10.35, -1.54, 1.43], ["Al", 13.26, -7.56, -7.51], ["Al", 10.25, 1.41, 1.43], ["Al", 13.49, -13.56, -1.47], ["Al", 13.41, -10.44, -1.6], ["Al", 13.36, -10.48, 1.27], ["Al", 13.32, -10.41, 4.27], ["Al", 13.2, -7.39, -4.51], ["Al", 13.26, -7.46, -1.56], ["Al", 13.29, -7.51, 1.36], ["Al", 13.32, -7.57, 4.25], ["Al", 13.25, -7.45, 7.32], ["Al", 13.33, -4.62, -7.44], ["Al", 13.24, -4.57, -4.53], ["Al", 13.23, -4.59, -1.53], ["Al", 13.24, -4.62, 1.44], ["Al", 13.29, -4.66, 4.23], ["Al", 13.32, -1.64, -4.49], ["Al", 13.22, -1.61, -1.59], ["Al", 16.3, -4.68, -7.4], ["Al", 16.37, -13.52, -1.67], ["Al", 16.19, -10.41, 1.28], ["Al", 1.41, -13.04, 1.5], ["Al", 16.17, -7.47, -1.53], ["Al", 1.49, -10.31, -1.55], ["Al", 1.51, -10.32, 1.4], ["Al", 1.57, -10.3, 4.38], ["Al", 16.26, -4.62, -4.62], ["Al", 1.43, -7.49, -1.45], ["Al", 1.55, -7.53, 1.39], ["Al", 4.75, -13.54, -7.61], ["Al", 1.49, -4.43, -1.4], ["Al", 1.6, -4.52, 1.37], ["Al", 1.5, -1.36, -1.4], ["Al", 4.67, -7.48, -10.45], ["Ni", 0.26, -6.08, 2.79], ["Ni", 3.25, -17.71, -5.94], ["Ni", 3.25, -14.88, -6.05], ["Ni", 3.29, -14.98, -3.3], ["Ni", 3.43, -12.17, -6.3], ["Ni", 3.0, -11.67, -2.91], ["Ni", 2.88, -11.71, -0.11], ["Ni", 2.98, -11.65, 2.9], ["Ni", 3.3, -9.02, -9.12], ["Ni", 2.97, -8.72, -5.8], ["Ni", 3.02, -8.87, -2.9], ["Ni", 2.94, -8.92, -0.1], ["Ni", 3.06, -8.9, 2.83], ["Ni", 3.15, -6.04, -9.02], ["Ni", 3.26, -6.11, -6.16], ["Ni", 2.83, -6.1, -2.74], ["Ni", 2.95, -6.08, -0.03], ["Ni", 3.05, -6.09, 2.73], ["Ni", 2.72, -14.39, 0.18], ["Ni", 2.77, -2.69, -2.89], ["Ni", 2.97, -2.94, -0.05], ["Ni", 3.02, 0.02, 0.01], ["Ni", 6.16, -14.84, -6.05], ["Ni", 6.14, -14.84, -3.17], ["Ni", 6.14, -12.0, -6.16], ["Ni", 6.0, -11.84, -2.99], ["Ni", 5.96, -11.68, -0.12], ["Ni", 5.79, -11.56, 2.56], ["Ni", 6.18, -9.11, -9.11], ["Ni", 6.39, -9.34, -6.36], ["Ni", 5.96, -8.88, -2.86], ["Ni", 6.0, -8.91, -0.07], ["Ni", 5.93, -8.9, 2.74], ["Ni", 5.91, -8.87, 5.85], ["Ni", 6.16, -6.1, -9.09], ["Ni", 6.15, -5.92, -6.26], ["Ni", 6.14, -6.1, -2.8], ["Ni", 6.02, -6.09, -0.03], ["Ni", 5.98, -6.11, 2.74], ["Ni", 6.24, -3.27, -6.35], ["Ni", 6.27, -3.29, -2.69], ["Ni", 6.08, -3.24, -0.04], ["Ni", 5.99, -3.14, 2.79], ["Ni", 5.74, 0.15, 0.19], ["Ni", 9.03, -14.82, -3.19], ["Ni", 8.81, -11.88, -5.99], ["Ni", 8.85, -11.9, -3.11], ["Ni", 8.87, -11.88, -0.15], ["Ni", 9.07, -11.89, 2.83], ["Ni", 8.98, -9.02, -6.2], ["Ni", 8.92, -8.88, -2.97], ["Ni", 8.98, -8.97, -0.09], ["Ni", 8.96, -9.01, 2.76], ["Ni", 9.04, -8.95, 5.69], ["Ni", 9.03, -6.01, -9.04], ["Ni", 8.99, -6.06, -6.19], ["Ni", 8.98, -6.1, -2.92], ["Ni", 9.03, -6.12, 0.02], ["Ni", 9.03, -6.13, 2.81], ["Ni", 8.93, -3.15, -6.2], ["Ni", 9.03, -3.19, -2.84], ["Ni", 9.04, -3.13, -0.02], ["Ni", 8.95, -3.12, 2.82], ["Ni", 9.05, -0.07, -0.11], ["Ni", 12.05, -14.91, -3.07], ["Ni", 9.23, -6.33, 5.45], ["Ni", 12.17, -12.24, -2.82], ["Ni", 12.03, -12.01, -0.15], ["Ni", 11.95, -11.88, 2.76], ["Ni", 11.78, -8.79, -5.94], ["Ni", 11.81, -8.78, -3.07], ["Ni", 11.9, -8.96, -0.1], ["Ni", 11.95, -9.04, 2.72], ["Ni", 11.84, -8.96, 5.71], ["Ni", 11.93, -6.0, -8.93], ["Ni", 11.79, -6.02, -6.07], ["Ni", 11.79, -6.01, -3.01], ["Ni", 11.83, -6.06, -0.03], ["Ni", 11.84, -6.1, 2.82], ["Ni", 11.83, -6.23, 5.62], ["Ni", 11.81, -3.21, -6.04], ["Ni", 11.8, -3.2, -2.99], ["Ni", 11.79, -3.17, -0.07], ["Ni", 11.7, -3.12, 2.83], ["Ni", 11.79, -0.05, -0.12], ["Ni", 11.62, -0.04, 3.0], ["Ni", 14.84, -14.97, -2.99], ["Ni", 14.83, -12.1, -3.02], ["Ni", 14.83, -11.96, -0.17], ["Ni", 14.74, -11.82, 2.8], ["Ni", 14.52, -8.82, -5.84], ["Ni", 14.58, -8.85, -3.06], ["Ni", 14.72, -8.92, -0.13], ["Ni", 14.71, -8.95, 2.74], ["Ni", 14.73, -8.85, 5.82], ["Ni", 14.67, -6.06, -5.98], ["Ni", 14.61, -6.01, -3.08], ["Ni", 14.63, -6.05, -0.07], ["Ni", 14.73, -6.14, 2.82], ["Ni", 14.73, -6.14, 5.72], ["Ni", 14.78, -3.23, -5.97], ["Ni", 14.58, -3.12, -3.08], ["Ni", 14.65, -3.24, 0.0], ["Ni", 14.78, -3.21, 2.9], ["Ni", 14.67, 0.04, -0.04], ["Ni", 14.77, -0.13, 2.92], ["Zr", 4.49, -13.47, -1.52], ["Zr", 4.53, -10.33, -4.66], ["Zr", 4.69, -7.68, -7.42], ["Zr", 4.5, -4.26, -4.74], ["Zr", 4.42, -4.55, -1.61], ["Zr", 4.67, -1.44, -1.58], ["Zr", 7.39, -10.49, 4.32], ["Zr", 7.33, -7.58, -4.66], ["Zr", 10.61, -13.24, -4.66], ["Zr", 7.53, -4.59, -4.48], ["Zr", 7.55, -4.62, 4.44], ["Zr", 7.23, -13.4, 1.39], ["Zr", 7.42, -1.52, 1.34], ["Zr", 10.5, -10.53, -1.67], ["Zr", 10.33, -1.68, -4.53], ["Zr", 13.12, -10.61, -4.55], ["Zr", 16.25, -10.55, -4.76], ["Zr", 13.25, -1.63, 1.38], ["Zr", 13.17, -1.69, 4.45], ["Zr", 13.18, 1.45, 1.52], ["Zr", 16.4, -10.41, -1.7], ["Zr", 16.42, -7.55, -4.4], ["Zr", 16.2, -4.54, -1.64], ["Zr", 16.4, -1.62, -4.5], ["Zr", 1.48, -4.39, -4.3]]}, "run_times": ["relaxations with the learned potential PET-MAD, and not DFT, 4 runs (212 atoms): 32 to 82 s each on 4 vCPUs (AMD EPYC).", "PBEsol test for moments, in VASP, 4 runs (212 atoms): 1,815 to 3,858 s each on 32 vCPUs (AMD EPYC).", "PBEsol relaxation, in VASP, 9 runs (212 atoms): 535 to 10,462 s each on 32 vCPUs (AMD EPYC, Intel Xeon).", "r²SCAN single point with optical matrix elements, in VASP, 6 runs (212 atoms): 2,941 to 5,028 s each on 32 vCPUs (AMD EPYC, Intel Xeon).", "PBEsol single point with optical matrix elements, in VASP, 6 runs (212 atoms): 1,692 to 4,042 s each on 32 vCPUs (AMD EPYC, Intel Xeon).", "LDA single point with optical matrix elements, in VASP, 6 runs (212 atoms): 1,559 to 4,240 s each on 32 vCPUs (AMD EPYC)."]}